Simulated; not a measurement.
{"title": "First ligand exchange, on Ge(100)-(2×1), with one OH and one H on each dimer, and every OH on the same side of the row: HfCl₄ binds at O–H and loses Cl as HCl", "sort": "first ligand exchange", "process": "Steps of this sort occur in a precursor's half-cycle of atomic layer deposition. These molecules and this surface are one of many combinations that were calculated for comparison, and need not be a working process.", "equation": "O–H* + HfCl₄ → O–HfCl₃* + HCl", "notation": "A star marks what is bound to the surface.", "surface": "Ge(100)-(2×1), with one OH and one H on each dimer, and every OH on the same side of the row", "molecules": ["HfCl₄, hafnium tetrachloride", "HCl, hydrogen chloride"], "series": [{"series": "on several surfaces: HfCl₄ binds at X–H and loses Cl as HCl", "what_changes": "the surface", "here": "Ge(100)-(2×1), with one OH and one H on each dimer, and every OH on the same side of the row"}, {"series": "on Ge(100)-(2×1), with one OH and one H on each dimer, and every OH on the same side of the row: MCl₄ binds at O–H and loses Cl as HCl", "what_changes": "the central atom M", "here": "Hf"}, {"series": "on Ge(100)-(2×1), with one OH and one H on each dimer, and every OH on the same side of the row: HfL₄ binds at O–H and loses L as HL", "what_changes": "the ligand L", "here": "Cl"}], "method": {"slab": "The slab was cut from the bulk crystal, with 7 atomic layers and an H-capped back. The lowest 2 layers and their H are held. The best arrangements from annealing with the learned potential PET-MAD-S were at most 0.01 eV lower in DFT. The cell has r²SCAN+rVV10's own lattice constants. For this record DFT relaxed all but the 32 held atoms of the slab's 84 (Ge₅₆H₂₄O₄), in a periodic cell of 11.31 by 11.31 Å at 90° (1.28 nm²) that is 27.5 Å high.", "dft": "Plane-wave PAW DFT in our DFT code, with a cutoff of 540 eV (around which the plane waves fade out), a 2×2 mesh of k-points shifted from Γ by 0.5 and 0.5 of a step, Gaussian smearing of 0.01 eV and a dipole correction. Each gas is one molecule in a box, at the same cutoff. Structures were converged on r²SCAN+rVV10's own forces, to 0.03 eV/Å unless a doubt says otherwise, by our optimiser, in which a learned potential only chooses the next point. Each energy is then a single point with a search for lower electronic states, magnetic ones included. The values in HSE06-D3(BJ), rev-vdW-DF2, RPBE and ωB97M-V are such single points on r²SCAN+rVV10's structures, and not those methods' own minima or saddles. RPBE has no dispersion term, so can put a state that dispersion binds, as it does a large adsorbed molecule, far too high.", "search": "Paths were searched with the potential PET-MAD (PET-MAD-S 1.6, learned from r²SCAN without spin), with D3(BJ) added. From 6 choices of reacting atoms it relaxed 192 poses with the bonds half made, tried to climb from 24 of them to saddles, and drove the bonds from 20 other starts, and found 9 paths, repeats included. The choices were of these sorts: at an OH bonded to one Ge, with that group's own hydrogen; at an OH bonded to one Ge, with that group's own hydrogen, from a start that also touches an OH bonded to one Ge. A second learned potential made 138 further searches for saddles and relaxed 200 poses of the adsorbed gas. The path that is given began as the second potential's proposal. 6 of the lowest paths were then tried in DFT. The record gives one that runs downhill from the gas if there is one, and otherwise the lowest, preferring those without side reactions. Each saddle has a negative curvature in DFT, and was followed down on both sides. A lower path, or another reaction altogether, may exist. Any barrier between the gas and the path's start wasn't searched for in DFT.", "zero_point_terms": "They are harmonic, from the vibrations of 11 atoms at and around the reacting bonds, with all the others held. Each is for r²SCAN+rVV10's own states, and needn't suit a method whose value is between others.", "warnings": "The optimiser's points go through the program's interface for dynamics, which can warn of a trajectory's energy whenever the search jumps to an unrelated structure. A real change of electronic state at a given structure shows against its single point, and is then listed as a doubt."}, "known_errors": ["This sort of step missed our check against measurements. Against 4 measured apparent activation energies, of silanes with silica's OH and of water with Al–CH₃, with zero-point terms added, r²SCAN+rVV10 was off by 0.27 eV on average (31% of their mean size), and too low in 2. On the same structures the error was 0.26 eV (30%) in HSE06-D3(BJ), 0.28 eV (33%) in rev-vdW-DF2, 0.48 eV (56%) in RPBE. Of 5 differences over 0.3 eV between those cases, r²SCAN+rVV10 had the right sign in 3, and was off by 0.45 eV (55%) on average. One reference was measured in supercritical CO₂, and one is our slope through two measured rates. No barrier of a metal precursor, or on a nitride, was checked. As a rough test of energies, one molecule's ligand exchanges in r²SCAN+rVV10 released this share of a whole cycle's measured heat, which includes the film's condensation: 72% for Al₂O₃.", "In 97 random steps of this kind, searched with one potential, a second search with twice the tries found a path more than 0.1 eV lower, or one with no barrier, in 16, where barriers averaged 0.9 eV. Three slower ones hadn't ended, and neither search can find a mechanism that wasn't among its routes.", "On our structures, mostly of non-metals, VASP's single points repeated 133 of r²SCAN+rVV10's barriers to 0.008 eV on average (1% of their mean size), and 159 reaction energies to 0.012 eV (1%). A finer k-mesh moved such values by under 0.01 eV on average (under 1%), and by 0.17 eV at most.", "Energies are electronic ones, extrapolated to no smearing, with no zero-point, thermal or entropy terms and no spin–orbit coupling. They hold for this slab and coverage, and the slab's size wasn't varied for this case."], "reacting_bonds": {"site_and_mechanism": "at an OH bonded to one Ge, with that group's own hydrogen, from a start that also touches an OH bonded to one Ge", "bonds_to_form": ["H76–Cl87", "Hf85–O75"], "bonds_to_break": ["O75–H76"], "pairs_that_the_search_drew_together": ["Hf85–O73"], "bonds_free_to_break_or_stay": ["Hf85–Cl87"]}, "outcome": "One saddle was found on the path. The path's largest rise is from the path's start to the products apart.", "values": [{"quantity": "barrier", "definition": "The energy of the saddle less that of the path's start.", "eV": {"r²SCAN+rVV10": 0.87, "HSE06-D3(BJ)": 0.91, "rev-vdW-DF2": 0.81, "RPBE": 0.78, "ωB97M-V": 0.97}, "agreement": "The slab's 4 methods with dispersion span 0.16 eV, or 18% of r²SCAN+rVV10's value.", "zero_point_term_to_add_eV": {"r²SCAN+rVV10": -0.12}}, {"quantity": "saddle's energy from the gas", "definition": "The energy of the saddle less that of the reactants apart. It's negative where the saddle lies below the gas's level.", "eV": {"r²SCAN+rVV10": -0.79, "HSE06-D3(BJ)": -0.86, "rev-vdW-DF2": -0.61, "RPBE": 0.65, "ωB97M-V": -0.9}, "agreement": "The slab's 4 methods with dispersion agree on the sign, and span 0.29 eV, or 37% of r²SCAN+rVV10's value. RPBE, without dispersion, has the opposite sign to r²SCAN+rVV10.", "zero_point_term_to_add_eV": {"r²SCAN+rVV10": -0.07}}, {"quantity": "reverse barrier", "definition": "The energy of the saddle less that of the path's end.", "eV": {"r²SCAN+rVV10": 0.06, "HSE06-D3(BJ)": 0.08, "rev-vdW-DF2": 0.08, "RPBE": 0.2, "ωB97M-V": 0.07}, "agreement": "The slab's 4 methods with dispersion span 0.02 eV.", "zero_point_term_to_add_eV": {"r²SCAN+rVV10": -0.02}}, {"quantity": "largest rise", "definition": "Each method's own largest rise from one state to a later one, between the reactants and the products, among the states that it calculated. In r²SCAN+rVV10 it's from the path's start to the products apart.", "eV": {"r²SCAN+rVV10": 0.96, "HSE06-D3(BJ)": 0.95, "rev-vdW-DF2": 0.83, "RPBE": 0.78, "ωB97M-V": 1.0}, "agreement": "The slab's 4 methods with dispersion span 0.17 eV, or 18% of r²SCAN+rVV10's value.", "zero_point_term_to_add_eV": {"r²SCAN+rVV10": -0.13}}, {"quantity": "adsorption energy", "definition": "The energy of the path's start less that of the reactants apart. It's negative where the gas binds, before it reacts. Only places near the reacting sites were searched.", "eV": {"r²SCAN+rVV10": -1.66, "HSE06-D3(BJ)": -1.77, "rev-vdW-DF2": -1.42, "RPBE": -0.13, "ωB97M-V": -1.87}, "agreement": "The slab's 4 methods with dispersion agree on the sign, and span 0.45 eV, or 27% of r²SCAN+rVV10's value. RPBE, without dispersion, has the same sign as r²SCAN+rVV10.", "zero_point_term_to_add_eV": {"r²SCAN+rVV10": 0.05}}, {"quantity": "reaction energy", "definition": "The energy of the products apart less that of the reactants apart. It's negative where the step releases energy. The surface after was relaxed from this path's end, and may not be in its lowest form.", "eV": {"r²SCAN+rVV10": -0.7, "HSE06-D3(BJ)": -0.82, "rev-vdW-DF2": -0.58, "RPBE": 0.36, "ωB97M-V": -0.87}, "agreement": "The slab's 4 methods with dispersion agree on the sign, and span 0.29 eV, or 41% of r²SCAN+rVV10's value. RPBE, without dispersion, has the opposite sign to r²SCAN+rVV10.", "zero_point_term_to_add_eV": {"r²SCAN+rVV10": -0.08}}, {"quantity": "reaction energy before anything leaves", "definition": "The energy of the path's end less that of the reactants apart.", "eV": {"r²SCAN+rVV10": -0.86, "HSE06-D3(BJ)": -0.94, "rev-vdW-DF2": -0.69, "RPBE": 0.45, "ωB97M-V": -0.96}, "agreement": "The slab's 4 methods with dispersion agree on the sign, and span 0.27 eV, or 31% of r²SCAN+rVV10's value. RPBE, without dispersion, has the opposite sign to r²SCAN+rVV10.", "zero_point_term_to_add_eV": {"r²SCAN+rVV10": -0.04}}, {"quantity": "desorption energy of what leaves", "definition": "The energy of the products apart less that of the path's end. It includes the surface's relaxation afterwards, and no barrier to it was searched for.", "eV": {"r²SCAN+rVV10": 0.15, "HSE06-D3(BJ)": 0.12, "rev-vdW-DF2": 0.11, "RPBE": -0.09, "ωB97M-V": 0.09}, "agreement": "The slab's 4 methods with dispersion agree on the sign, and span 0.06 eV, or 40% of r²SCAN+rVV10's value. RPBE, without dispersion, has the opposite sign to r²SCAN+rVV10.", "zero_point_term_to_add_eV": {"r²SCAN+rVV10": -0.04}}], "rate_constants": {"about": "log₁₀ of rates in s⁻¹ over one saddle at one site, by harmonic transition-state theory. Each takes its method's energies, and r²SCAN+rVV10's quantum vibrations of the atoms that the zero-point terms cover, with those under 50 cm⁻¹ raised to that. The spread is that of the methods with dispersion. It isn't the whole error, since tunnelling, other paths, anharmonic motion and the other atoms' entropy are left out. None is given where a barrier is too low for the theory, or from a molecule that the method binds by under 3kT. They haven't been checked against measurements, and aren't rates of growth or etching.", "tables": [{"of": "From the path's start over the saddle. The molecule can desorb instead, so this doesn't rank gases by how readily they react.", "rates": [{"celsius": 100, "log10_per_second": {"r²SCAN+rVV10": 2.6, "HSE06-D3(BJ)": 2.0, "rev-vdW-DF2": 3.4, "RPBE": null, "ωB97M-V": 1.2}, "spread_in_decades": 2.2}, {"celsius": 200, "log10_per_second": {"r²SCAN+rVV10": 4.8, "HSE06-D3(BJ)": 4.4, "rev-vdW-DF2": 5.4, "RPBE": null, "ωB97M-V": 3.7}, "spread_in_decades": 1.7}, {"celsius": 300, "log10_per_second": {"r²SCAN+rVV10": 6.2, "HSE06-D3(BJ)": 5.9, "rev-vdW-DF2": 6.8, "RPBE": null, "ωB97M-V": 5.3}, "spread_in_decades": 1.5}, {"celsius": 400, "log10_per_second": {"r²SCAN+rVV10": 7.2, "HSE06-D3(BJ)": 6.9, "rev-vdW-DF2": 7.7, "RPBE": null, "ωB97M-V": 6.5}, "spread_in_decades": 1.2}]}, {"of": "Backwards from the path's end over the saddle. The molecule can desorb instead, so this doesn't rank gases by how readily they react.", "rates": [{"celsius": 100, "log10_per_second": {"r²SCAN+rVV10": 11.9, "HSE06-D3(BJ)": null, "rev-vdW-DF2": null, "RPBE": null, "ωB97M-V": null}}]}]}, "notes": ["A separate search over sites and conformers found no product of this equation alone that lies more than 0.05 eV below this path's."], "states": {"about": "All of these are r²SCAN+rVV10's, unless a key names another method. An atom's number is its place in the cell, and a bonded neighbour is any atom within about 1.3 times the sum of the covalent radii, which at a saddle can be a mere contact. Energies count from the surface before the step, with any arriving gas far away. An imaginary wavenumber is from DFT's curvature along a direction that the optimiser's model gave, so its size is a lower limit. Stiff vibrations are the harmonic ones above 1300 cm⁻¹, of the atoms around the reacting bonds alone. Bader's charges are left out where their basins were doubtful, and on a slab with covalent bonds between like atoms, where their signs can mislead. Löwdin's are on another scale, and are too positive by the electrons that their orbitals miss, as their mean shows. A slab's gap and edges are those of the whole thin slab at its k-points, surface states and underside included, so they aren't the material's own. Those points omit Γ, so they can overstate even the slab's gap, and serve only to compare states. Where a molecule has no bound empty level, its LUMO is a state of its box. The dipole is the whole cell's, and is positive where its positive end is on top.", "in_order": [{"state": "the surface before the step", "is": "a minimum", "lengths_Å": {"O75–H76": 0.96}, "stiff_vibrations_per_cm": [3791, 3794], "bonded_neighbours_Å": {"O73": "H74 0.96, Ge49 1.80", "O75": "H76 0.96, Ge50 1.80", "H76": "O75 0.96"}, "loewdin_charges_e": {"O73": -0.72, "O75": -0.73, "H76": 0.42, "mean of all atoms": 0.03}, "gap_eV": {"r²SCAN+rVV10": 1.4, "HSE06-D3(BJ)": 1.8}, "band_edges_from_the_vacuum_eV": {"r²SCAN+rVV10": {"highest_filled": -5.07, "lowest_empty": -3.67}, "HSE06-D3(BJ)": {"highest_filled": -5.31, "lowest_empty": -3.5}}, "dipole_e_Å": -0.13}, {"state": "the arriving gas", "is": "a molecule of HfCl₄", "lengths_Å": {"Hf85–Cl87": 2.3}, "bonded_neighbours_Å": {"Hf85": "Cl87 2.30, Cl86 2.30, Cl88 2.30, Cl89 2.30", "Cl87": "Hf85 2.30"}, "loewdin_charges_e": {"Hf85": 1.18, "Cl87": -0.25, "mean of all atoms": 0.04}, "homo_lumo_gap_eV": {"r²SCAN+rVV10": 5.88, "HSE06-D3(BJ)": 6.82}}, {"state": "the path's start", "is": "a minimum", "energy_eV": -1.66, "lengths_Å": {"H76–Cl87": 2.47, "Hf85–O75": 2.26, "O75–H76": 0.97, "Hf85–O73": 2.29, "Hf85–Cl87": 2.4}, "stiff_vibrations_per_cm": [3679, 3738], "bonded_neighbours_Å": {"O73": "H74 0.97, Ge49 1.86, Hf85 2.29", "O75": "H76 0.97, Ge50 1.88, Hf85 2.26", "H76": "O75 0.97", "Hf85": "O75 2.26, O73 2.29, Cl88 2.34, Cl89 2.36, Cl87 2.40, Cl86 2.43", "Cl87": "Hf85 2.40"}, "loewdin_charges_e": {"O73": -0.68, "O75": -0.67, "H76": 0.41, "Hf85": 1.21, "Cl87": -0.36, "mean of all atoms": 0.03}, "gap_eV": {"r²SCAN+rVV10": 1.4, "HSE06-D3(BJ)": 1.81}, "dipole_e_Å": -0.98}, {"state": "the saddle", "is": "a saddle", "energy_eV": -0.79, "lengths_Å": {"H76–Cl87": 1.32, "Hf85–O75": 1.98, "O75–H76": 1.78, "Hf85–O73": 2.27, "Hf85–Cl87": 2.84}, "angles_deg": {"O75–H76–Cl87": 135, "Hf85–Cl87–H76": 66, "H76–O75–Hf85": 87, "Cl87–Hf85–O75": 71}, "imaginary_wavenumber_per_cm": 124, "stiff_vibrations_per_cm": [2430, 3695], "bonded_neighbours_Å": {"O73": "H74 0.97, Ge49 1.87, Hf85 2.27", "O75": "Ge50 1.79, Hf85 1.98", "H76": "Cl87 1.32", "Hf85": "O75 1.98, O73 2.27, Cl88 2.34, Cl86 2.35, Cl89 2.41, Cl87 2.84", "Cl87": "H76 1.32, Hf85 2.84"}, "loewdin_charges_e": {"O73": -0.68, "O75": -0.71, "H76": 0.27, "Hf85": 1.25, "Cl87": -0.12, "mean of all atoms": 0.03}, "gap_eV": {"r²SCAN+rVV10": 1.4, "HSE06-D3(BJ)": 1.8}, "dipole_e_Å": -0.82}, {"state": "the path's end", "is": "a minimum", "energy_eV": -0.86, "lengths_Å": {"H76–Cl87": 1.29, "Hf85–O75": 1.94, "O75–H76": 2.8, "Hf85–O73": 2.29, "Hf85–Cl87": 2.87}, "stiff_vibrations_per_cm": [2755, 3653], "bonded_neighbours_Å": {"O73": "H74 0.97, Ge49 1.86, Hf85 2.29", "O75": "Ge50 1.77, Hf85 1.94", "H76": "Cl87 1.29", "Hf85": "O75 1.94, O73 2.29, Cl88 2.35, Cl86 2.35, Cl89 2.43, Cl87 2.87", "Cl87": "H76 1.29, Hf85 2.87"}, "loewdin_charges_e": {"O73": -0.68, "O75": -0.69, "H76": 0.26, "Hf85": 1.25, "Cl87": -0.06, "mean of all atoms": 0.03}, "gap_eV": {"r²SCAN+rVV10": 1.39, "HSE06-D3(BJ)": 1.79}, "dipole_e_Å": -0.94}, {"state": "the surface after the step", "is": "a minimum", "lengths_Å": {"Hf85–O75": 1.9, "Hf85–O73": 2.22}, "stiff_vibrations_per_cm": [3665], "bonded_neighbours_Å": {"O73": "H74 0.97, Ge49 1.91, Hf85 2.22", "O75": "Ge50 1.80, Hf85 1.90", "Hf85": "O75 1.90, O73 2.22, Cl88 2.33, Cl89 2.41, Cl86 2.42"}, "loewdin_charges_e": {"O73": -0.67, "O75": -0.65, "Hf85": 1.31, "mean of all atoms": 0.03}, "gap_eV": {"r²SCAN+rVV10": 1.4, "HSE06-D3(BJ)": 1.8}, "band_edges_from_the_vacuum_eV": {"r²SCAN+rVV10": {"highest_filled": -5.92, "lowest_empty": -4.52}, "HSE06-D3(BJ)": {"highest_filled": -6.16, "lowest_empty": -4.36}}, "dipole_e_Å": -0.73}, {"state": "the leaving gas", "is": "a molecule of HCl", "lengths_Å": {"H76–Cl87": 1.28}, "stiff_vibrations_per_cm": [2970], "bonded_neighbours_Å": {"H76": "Cl87 1.28", "Cl87": "H76 1.28"}, "loewdin_charges_e": {"H76": 0.28, "Cl87": -0.19, "mean of all atoms": 0.05}, "homo_lumo_gap_eV": {"r²SCAN+rVV10": 7.77, "HSE06-D3(BJ)": 8.29}}]}, "structures": {"about": "Positions in Å of the reacting groups and the atoms that hold them, with the vacuum along +z. The slab is periodic in its plane, so two bonded atoms may be printed a cell apart. The minima and saddles are r²SCAN+rVV10's.", "the path's start": "Ge49 6.27 5.09 15.20; Ge50 9.05 7.81 15.20; O73 6.03 5.66 16.95; H74 5.43 5.11 17.46; O75 8.59 7.73 17.02; H76 9.29 7.28 17.50; Hf85 6.76 7.36 18.31; Cl86 5.85 8.67 16.48; Cl87 8.31 5.75 19.18; Cl88 7.33 9.19 19.65; Cl89 4.80 6.75 19.45", "the saddle": "Ge49 6.33 5.10 15.20; Ge50 9.05 7.78 15.26; O73 6.29 5.69 16.98; H74 5.74 5.16 17.58; O75 8.51 7.70 16.97; H76 9.40 6.57 18.04; Hf85 6.96 7.49 18.19; Cl86 5.42 8.69 16.89; Cl87 9.08 5.83 19.08; Cl88 7.58 9.20 19.67; Cl89 5.66 6.23 19.77", "the path's end": "Ge49 6.31 5.14 15.20; Ge50 9.00 7.83 15.25; O73 6.20 5.80 16.93; H74 5.69 5.25 17.55; O75 8.36 7.83 16.90; H76 9.91 5.79 18.03; Hf85 7.04 7.46 18.27; Cl86 5.30 8.85 17.50; Cl87 8.98 5.43 18.86; Cl88 7.98 8.82 19.93; Cl89 5.88 5.97 19.80"}, "run_times": ["search for the step's paths with the learned potential PET-MAD and D3(BJ) (89 atoms): 2,140 s on 16 vCPUs (AMD EPYC).", "first guesses at the step's saddles with the learned potential PET-MAD and D3(BJ) (89 atoms): 319 s on 16 vCPUs (AMD EPYC).", "searches for saddles and their ends with a learned potential, and not DFT, 3 runs (89 atoms): 18 to 78 s each on one shared H100.", "turning groups about their bonds, with no energies: 2 s on 4 vCPUs (AMD EPYC).", "relaxations with a learned potential, and not DFT, 2 runs (87 to 89 atoms): 23 to 29 s each on one shared H100.", "checks of the proposed structures with the learned potential PET-MAD and D3(BJ), 2 runs (89 atoms): 20 to 349 s each on 8 vCPUs (AMD EPYC, Intel Xeon).", "r²SCAN+rVV10 relaxation in our DFT code, with the learned potential PET-MAD choosing the steps, 11 runs (84 to 89 atoms): 63 to 311 s each on 16 vCPUs (AMD EPYC).", "r²SCAN+rVV10 single point in our DFT code, with a search for lower electronic states, 14 runs (84 to 89 atoms): 159 to 369 s each on 16 vCPUs (AMD EPYC).", "r²SCAN+rVV10 relaxation of a molecule in our DFT code, with the learned potential PET-MAD choosing the steps, 2 runs (2 to 5 atoms): 10 to 17 s each on 8 vCPUs (AMD EPYC).", "r²SCAN+rVV10 single point of a molecule in our DFT code, with a search for lower electronic states, 2 runs (2 to 5 atoms): 28 to 31 s each on 8 vCPUs (AMD EPYC).", "r²SCAN+rVV10 search for saddles and their ends in our DFT code, with the learned potential PET-MAD choosing the steps (89 atoms): 2,017 s on 16 vCPUs (AMD EPYC).", "search for the lowest product with the learned potential PET-MAD and D3(BJ) (89 atoms): 508 s on 16 vCPUs (AMD EPYC).", "rev-vdW-DF2 single point of a molecule in our DFT code, with a search for lower electronic states, 2 runs (2 to 5 atoms): 15 to 22 s each on 8 vCPUs (AMD EPYC).", "RPBE single point of a molecule in our DFT code, with a search for lower electronic states, 2 runs (2 to 5 atoms): 8 to 12 s each on 8 vCPUs (AMD EPYC).", "HSE06-D3(BJ) single point of a molecule in our DFT code, with a search for lower electronic states, 2 runs (2 to 5 atoms): 23 to 24 s each on 8 vCPUs (AMD EPYC).", "ωB97M-V single point of a molecule in our DFT code, with a search for lower electronic states, 2 runs (2 to 5 atoms): 49 to 57 s each on 8 vCPUs (AMD EPYC).", "rev-vdW-DF2 single point in our DFT code, with a search for lower electronic states (84 atoms): 155 s on 16 vCPUs (AMD EPYC).", "RPBE single point in our DFT code, with a search for lower electronic states (84 atoms): 106 s on 16 vCPUs (AMD EPYC).", "HSE06-D3(BJ) single point in our DFT code, with a search for lower electronic states (84 atoms): 28 s on one H200.", "ωB97M-V single point in our DFT code, with a search for lower electronic states (84 atoms): 53 s on one H200.", "rev-vdW-DF2 single points on 4 structures in our DFT code, with a search for lower electronic states (89 atoms): 575 s on 16 vCPUs (AMD EPYC).", "RPBE single points on 4 structures in our DFT code, with a search for lower electronic states (89 atoms): 507 s on 16 vCPUs (AMD EPYC).", "HSE06-D3(BJ) single points on 4 structures in our DFT code, with a search for lower electronic states (89 atoms): 90 s on one H200.", "ωB97M-V single points on 4 structures in our DFT code, with a search for lower electronic states (89 atoms): 292 s on one H200.", "r²SCAN+rVV10 force constants by finite differences in our DFT code, 5 runs (84 to 89 atoms): 985 to 1,616 s each on 16 vCPUs (AMD EPYC).", "r²SCAN+rVV10 force constants by finite differences in our DFT code, 2 runs (2 to 5 atoms): 49 to 82 s each on 8 vCPUs (AMD EPYC)."]}